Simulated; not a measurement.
{"formula": "Sr2CoRhO5", "space_group": "Cmc2_1", "property": "surface energy and band edges", "of": {"face": "(0 1 0)", "termination": "half a plane of O, with Co at 0.56 Å beneath it as cut"}, "method": {"name": "r²SCAN+U (U = 2.3 eV on Co) on a slab, with HSE06 for the band edges that are marked so", "program": "dft", "known_error": "Magnets with a gap are untested, and on ten faces of other crystals ionisation energies were on average 0.8 eV too low in r²SCAN and 0.4 eV off in HSE06, and up to 1.7 and 1.1 too low. No slab in those tests had a U."}, "notes": ["The slab was started in the crystal's magnetic order, and no other was tried at the face.", "The moments are sizes, for each element's outermost atoms, however deep those lie. Each is within a sphere whose radius is about 0.4 of its atom's shortest bond, so a change in that bond at the face changes the value by that alone.", "The cut leaves half of one plane on each side, and a face that ends in a whole plane can have very different values.", "The cut breaks 17.8 Sr–O (2.54 to 2.71 Å) and 5.9 Co–O (2.46 Å) bonds per nm², for the two new faces together.", "In the slab's middle, the orbitals that have a U started from the crystal's own filling. Near its faces they went on from a thinner slab's, which had started from that too. The free atoms were slightly shaken. The outer ions' other fillings weren't searched, and one may lie lower.", "The slab is bare and stoichiometric. A learned potential (PET-OMat) chose its cut and starting positions, from which r²SCAN+U relaxed it, with its middle held. A reconstruction may have been missed.", "The remaining notes are on the crystal's structure and ground state.", "In our tests on oxides, the gap in r²SCAN with a U missed measured ones by 0.5 eV on average, and was about as often too wide as too narrow.", "r²SCAN+U can choose the wrong magnetic order, or give one to a crystal that really has none."], "caution": "Some of these results are doubtful; see the notes after them.", "structure": {"cell": {"a": 3.314, "b": 13.695, "c": 10.189}, "sites": [["Sr", "4a", 0, 0.1104, 0], ["Sr", "4a", 0, 0.1426, 0.3706], ["Co", "4a", 0, 0.4617, 0.2268], ["Rh", "4a", 0, 0.2086, 0.6589], ["O", "4a", 0, 0.0587, 0.6384], ["O", "4a", 0, 0.2847, 0.0341], ["O", "4a", 0, 0.3158, 0.2834], ["O", "4a", 0, 0.3626, 0.6783], ["O", "4a", 0, 0.5027, 0.3919]], "relaxed_in": "r²SCAN+U (U = 2.3 eV on Co)", "starting_structure": "a calculated one from the Alexandria database", "slab": {"atoms": 108, "thickness_A": 20.5, "surface_cell": {"a": 6.63, "b": 10.19, "gamma": 90.0}}}, "values": {"surface_energy_J_per_m2": 0.72, "ionisation_energy_eV": 4.65, "electron_affinity_eV": 3.74, "ionisation_energy_hse06_eV": 5.48, "electron_affinity_hse06_eV": 3.3, "gap_at_face_eV": 0.91, "tensile_surface_stress_averaged_over_directions_N_per_m": 0.9, "outer_atoms_move_out_from_slab_middle_A": {"O": -0.11}, "moment_within_spheres_of_topmost_atoms_μB": {"O": 0.41, "Co": 2.63}, "their_moment_within_spheres_in_the_crystal_μB": {"O": 0.31, "Co": 2.69}}, "ground_state": {"method": "r²SCAN+U", "program": "dft", "energy_above_hull_meV_per_atom": 59, "magnetic_order": "antiferromagnetic"}, "notes_on_the_results": {"notes": ["Those differ slightly, which adds to the error of any difference between the runs, and can by itself fail a check.", "In HSE06 the crystal and the slab may have their open shells in different states, so its band edges are less sure."]}, "run_times": {"this_property": ["The learned potential PET-OMat, first guess at the structure, which DFT may not use (36 atoms): 13 s on 4 vCPUs (AMD EPYC).", "The learned potential PET-OMat, screening and relaxations of candidate slabs, 4 runs: from 75 s (at most 96 atoms, 1 face) to 7.5 min (at most 200 atoms, 6 faces) on 16 vCPUs (AMD EPYC), summing to 16 min.", "r²SCAN+U relaxation in a fixed cell, 3 runs (spin-polarised): from 4.0 min (36 atoms, 75 k-points, 6 steps) to 15 min (108 atoms, 12 k-points, cell with vacuum, 5 steps) on 16 vCPUs (Intel Xeon), summing to 28 min.", "r²SCAN+U single point, 7 runs (spin-polarised): from 68 s (36 atoms, 80 k-points) to 13 min (108 atoms, 20 k-points, cell with vacuum) on 16 vCPUs (Intel Xeon), summing to 33 min.", "r²SCAN+U single point (108 atoms, 72 k-points, spin-polarised, cell with vacuum): 22 min on 32 vCPUs (Intel Xeon).", "r²SCAN+U single point with band energies, 3 runs (spin-polarised): from 22 s (36 atoms, 20 k-points, bands at 1 k-point) to 17 min (108 atoms, 15 k-points, bands at 17 k-points, cell with vacuum) on 16 vCPUs (Intel Xeon), summing to 19 min.", "HSE06 single point with band energies (36 atoms, 20 k-points, bands at 3 k-points, spin-polarised): 77 s on 32 vCPUs (Intel Xeon).", "HSE06 single point (72 atoms, 6 k-points, spin-polarised, cell with vacuum): 2.8 h on 32 vCPUs (Intel Xeon).", "r²SCAN+U single point (108 atoms, 20 k-points, spin-polarised, cell with vacuum): 91 min on 32 vCPUs (Intel Xeon).", "r²SCAN+U single point, out of memory, 3 runs (108 atoms, spin-polarised, cell with vacuum): from 7 s (72 k-points) to 10 s (15 k-points) on 32 vCPUs (Intel Xeon), summing to 26 s.", "r²SCAN+U single point, with its SCF unconverged, 4 runs (108 atoms, 15 k-points, spin-polarised, cell with vacuum): 39 min to 3.9 h each on 32 vCPUs (Intel Xeon), summing to 7.3 h.", "Together these used 409 vCPU-hours.", "These runs were for 5 cuts of its faces together."]}}